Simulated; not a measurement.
{"formula": "Nb5Cr4Fe", "space_group": "P4/mmm", "property": "magnetic ordering temperature, exchange couplings and magnons", "method": {"name": "r²SCAN linear response, with a classical Monte Carlo", "program": "The DFT code and UppASD 6.0.2"}, "notes": ["The spins are turned slightly, with all the electrons free to relax, and the energy is mapped on E = −Σ J e·e over pairs of unit vectors, so a positive J favours parallel spins.", "The Curie–Weiss temperature is much rougher than an ordering temperature, and can have the wrong sign where couplings compete.", "A coupling's neighbours are the number of such pairs that an atom of its first site has, on average.", "An element's sites are numbered as they come in the structure.", "The remaining notes are on the crystal's structure and ground state.", "r²SCAN puts the magnetic metals Cr, Fe and Co too low in energy beside many of their compounds, so one that has been made can seem unstable, most of all where that element is among its competing phases.", "r²SCAN can give a metal moments that are too large, or that the real one lacks, and can choose the wrong order."], "structure": {"cell": {"a": 3.094, "c": 15.48}, "sites": [["Nb", "1a", 0, 0, 0], ["Nb", "2g", 0, 0, 0.2022], ["Nb", "2g", 0, 0, 0.4013], ["Cr", "2h", 0.5, 0.5, 0.1003], ["Cr", "2h", 0.5, 0.5, 0.3014], ["Fe", "1d", 0.5, 0.5, 0.5]], "relaxed_in": "r²SCAN", "starting_structure": "a guess, made by putting other elements into a known structure and scaling its cell"}, "values": {"curie_temperature_K": 463, "mean_field_temperature_K": 614, "curie_weiss_temperature_K": 479, "model_keeps_the_order": true, "magnon_bandwidth_meV": 638, "mean_spins_with_what_they_induce_μB": {"Cr1": 0.8, "Cr2": 0.58, "Fe": 1.4}, "chief_couplings": [{"pair": "Cr2–Fe", "distance_Å": 3.07, "neighbours": 1, "spins": "opposed", "J_meV": 7.2}, {"pair": "Cr2–Cr2", "distance_Å": 3.09, "neighbours": 4, "spins": "parallel", "J_meV": 13.6}, {"pair": "Fe–Fe", "distance_Å": 3.09, "neighbours": 4, "spins": "parallel", "J_meV": 20.7}, {"pair": "Fe–Fe", "distance_Å": 6.19, "neighbours": 4, "spins": "parallel", "J_meV": 6.0}, {"pair": "Cr1–Cr1", "distance_Å": 3.1, "neighbours": 5, "spins": "parallel", "J_meV": 17.5}, {"pair": "Cr1–Cr1", "distance_Å": 4.38, "neighbours": 8, "spins": "parallel", "J_meV": 3.8}, {"pair": "Cr1–Cr2", "distance_Å": 3.11, "neighbours": 1, "spins": "parallel", "J_meV": 14.9}, {"pair": "Cr1–Cr2", "distance_Å": 4.39, "neighbours": 4, "spins": "parallel", "J_meV": 3.3}]}, "ground_state": {"method": "r²SCAN", "program": "dft", "energy_above_hull_meV_per_atom": 144, "magnetic_order": "ferrimagnetic"}, "notes_on_the_results": {"notes": ["In this calculation it is a metal. The moments on Nb1 (0.45 μB), Nb2 (0.40 μB) and Nb3 (0.11 μB) count as induced, and not as spins. Induced moments are by Hirshfeld's partitioning. The spins of Fe are given the atoms' own moments, by Hirshfeld's partitioning, since the DFT code's figure for the moment that turns with each is much smaller, or of the other sign. The magnons depend on that choice, and are rough.", "All of one atom's couplings add up to: Cr1 +174, Cr2 +137, Fe +111 meV. In such a sum each counts as positive where it favours this order. The model fades them out between 12 and 24 Å, and each sum is of the faded ones, though the chief couplings are given whole. Couplings that aren't listed change these sums markedly. In the model, parallel spins lie 4.6 meV per spin above this order, with the structure held.", "In the model this order is stable against every small turn, so no spiral, canting or other order lies lower.", "Pairs with the small moments of Cr1 and Cr2 carry 89% of the couplings. Such moments change their size as they turn, which the model leaves out, so the temperatures are rough. In a ferrimagnet the Curie–Weiss temperature describes only the susceptibility far above the transition, and says little about the transition itself.", "The magnons are from linear spin-wave theory without anisotropy, and the long waves' energy doesn't go as the square of their wavevector, so no stiffness is given for them. The higher magnons would be broadened by the electrons' spin flips.", "The response is on a k-mesh of 648 points, with a smearing of 0.1 eV.", "A metal's distant couplings converge slowly. In our test on 142 metals of up to 16 atoms, by the force theorem, a k-mesh 1.5 times as fine, with the couplings faded out by 36 Å, changed the mean-field temperature by a median 1%. It changed those stiffnesses and magnon speeds that we would give as values by a median 3%, and one in ten by over 14%, and it reversed the order's stability against small turns in 9 of the metals."]}, "run_times": {"this_property": ["r²SCAN single point (10 atoms, 98 k-points, spin-polarised, light settings): 7 s on 4 vCPUs (AMD EPYC).", "r²SCAN single point with exchange couplings (10 atoms, 648 k-points, spin-polarised): 18 min on 8 vCPUs (Intel Xeon).", "UppASD, classical Heisenberg Monte Carlo temperature scan with the model's ground state and spin waves (5 spins and 4,835 couplings per cell, supercells of some thousands of spins): 18 min on 4 vCPUs (AMD EPYC).", "Together these used 3.6 vCPU-hours."]}}